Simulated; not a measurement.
{"formula": "Cu2HfTe3", "space_group": "C2/m", "property": "point defect", "of": {"defect": "Cu vacancy", "site": ["Cu", "4i", 0.2859, 0, 0.5752]}, "method": {"name": "r²SCAN supercell at one k-point, searched from several starting structures in PBEsol, corrected for its size, and set against HSE06's band edges", "program": "VASP 6.6.1, with our DFT code for the band edges and the permittivity, and pydefect 0.10.1 for the correction", "known_error": "This sort of defect wasn't checked systematically, but donors' levels deeper than 0.1 eV were 0.4 eV from measured ones on average, and anion vacancies' 0.6 eV; formation energies were 0.5 eV off for Schottky and Frenkel pairs, nearly all in halides, and a like calculation of neutral oxygen vacancies was 0.8 eV off."}, "notes": ["Charges from +1 to −1 were calculated, in a supercell of 48 atoms whose images lie 11.0 Å apart. There, at one mean-value k-point, away from Γ, VASP relaxed eight defect structures with PBEsol, and then, with r²SCAN, the best at each charge that the defect held. A relaxation stops, often at its first step in the second functional, once it is predicted to gain under 4 meV more in the first or 8 meV in the second, and that gain is counted. One that runs out of steps may have up to 50 meV left. The size correction (after Kumagai and Oba) uses a static permittivity of 11 to 22 by axis, from our DFT code's perturbation theory with r²SCAN. That functional gives this crystal a direct gap of only 0.42 eV, so the permittivity is a rough one, from a coarse k-mesh that avoids the points of high symmetry. Of two sites it is on the one that is lowest at a charge of −1, by 0.63 eV in PBEsol. Its other charges were started only there, and on another site its levels may differ.", "The remaining notes are on the crystal's structure and ground state.", "The ground state's two gaps alone don't show whether spin–orbit coupling has inverted the bands.", "r²SCAN puts Cu's and Ag's filled d levels too high, so such a compound's gap is typically 0.6 to 1.1 eV too narrow, and can close."], "values": {"host_band_gap_eV": 0.55, "stable_charges": [0, -1], "transition_levels": [{"charges": "0/-1", "above_valence_band_eV": 0.02, "below_conduction_band_eV": 0.53, "kind": "shallow acceptor"}], "formation_energy_with_fermi_level_at_valence_band_top_eV": {"0": 0.15, "-1": 0.17}, "formation_energy_with_fermi_level_in_mid_gap_eV": -0.11, "growth_for_these_energies": {"favours_the_defect": "most", "chemical_potentials_from_elements_at_0_K_eV": {"Cu": -0.16}, "in_equilibrium_with": ["solid HfTe₂ from the Materials Project", "solid HfTe₅ from the Materials Project"]}, "opposite_growth": {"chemical_potentials_from_elements_at_0_K_eV": {"Cu": 0.0}, "in_equilibrium_with": ["elemental Cu"], "adds_to_formation_energy_eV": 0.16}}, "structure": {"cell": {"a": 20.421, "b": 4.079, "c": 7.314, "beta": 98.89}, "sites": [["Cu", "4i", 0.0487, 0, 0.1492], ["Cu", "4i", 0.2859, 0, 0.5752], ["Hf", "4i", 0.3535, 0, 0.9469], ["Te", "4i", 0.0807, 0, 0.8226], ["Te", "4i", 0.2496, 0, 0.2176], ["Te", "4i", 0.4152, 0, 0.6389]], "relaxed_in": "r²SCAN", "starting_structure": "a measured one from the Crystallography Open Database"}, "ground_state": {"method": "r²SCAN", "program": "our DFT code", "energy_above_hull_meV_per_atom": 0, "magnetic_order": "none"}, "notes_on_the_results": {"notes": ["Aligned by the mean electrostatic potential, HSE06's valence-band top lies 0.30 eV below r²SCAN's, and its conduction-band bottom 0.03 eV above r²SCAN's, whose gap is 0.21 eV with the supercell's settings. These values leave out spin–orbit coupling, which narrows the ground state's gap by 0.10 eV. Unless it is said below, a deep level stays put while those edges move, so its depth changes by that edge's shift.", "The level (0/−1) is shallow: no deeper state of its hole was found by a search that began in PBEsol, and a hydrogen-like model with a calculated band mass of 0.32 free-electron masses binds it by roughly 0.019 eV.", "At a charge of −1, its 4 nearest Te (at first 2.61 to 2.71 Å away) move about 0.05 Å inwards, its 2 nearest Cu (at first 2.65 Å away) move by under 0.05 Å on average, and its nearest Hf (at first 2.85 Å away) moves about 0.05 Å inwards.", "With the Fermi level less than 0.38 eV below the conduction-band bottom its energy is below zero, so it would form until it had pushed the Fermi level back."]}, "run_times": {"this_property": ["Our DFT code, r²SCAN single point (12 atoms, 36 k-points): 8 s on 4 vCPUs (AMD EPYC 9R45).", "Our DFT code, HSE06 single point with band energies, 3 runs (12 atoms, 64 k-points): from 3.5 min (bands at 3 k-points) to 6.2 min (bands at 10 k-points) on 16 vCPUs (AMD EPYC), summing to 15 min.", "Our DFT code, HSE06 single point (12 atoms, 64 k-points): 3.0 min on 16 vCPUs (AMD EPYC).", "Our DFT code, r²SCAN single point with band energies (12 atoms, 80 k-points, bands at 4 k-points): 13 s on 4 vCPUs (Intel Xeon 6975P-C).", "Our DFT code, r²SCAN DFPT permittivity and Born charges with their ground state (12 atoms, 36 k-points): 3.2 min on 16 vCPUs (AMD EPYC).", "Our DFT code, r²SCAN DFPT Γ-point phonons with their ground state (12 atoms, 36 k-points): 29 min on 16 vCPUs (Intel Xeon).", "pydefect, finite-size charge corrections, 7 runs: 2 to 3 s each on 4 vCPUs (AMD EPYC), summing to 19 s.", "Its runs, timed or not, include those on the perfect crystal, and any on an element, but not those behind its hull of competing phases."]}}